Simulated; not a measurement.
{"formula": "MgZnTe2", "space_group": "Pmn2_1", "property": "Seebeck coefficient against doping and temperature", "of": {"carriers": "holes"}, "method": {"name": "Boltzmann equation at a constant relaxation time, on r²SCAN's bands with spin–orbit coupling and without rVV10", "program": "The DFT code and BoltzTraP2 26.3.1", "known_error": "In our only tests with gaps over 1 eV in r²SCAN, on three oxides and TiCoSb, whose gaps reach 2.2 eV, it fell short of all 14 measured coefficients, typically by a third. Our checks add no k-points between the lines that a note describes, so a value can occasionally be off by several times what they show, above all where many bands cross near an edge, as in a supercell."}, "notes": ["Each mass is that of one parabolic band with as many holes and the same conductivity or Seebeck coefficient.", "The values without an axis are for grains of all orientations side by side.", "While one sign of carrier conducts, the coefficient depends on how the relaxation time changes with energy, and not on its length. The second set of values has scattering in proportion to the density of states, which in doped crystals missed measurements by more, nearly always falling short, and sometimes had the wrong sign.", "The highest power factor is sought among the dopings of 10¹⁷ to 10²¹ per cm³ that give the coefficient the carriers' own sign, and leave the Fermi level within 0.5 eV of the gap.", "Doping only moves the Fermi level in the static crystal's bands, which is crude at 10²¹ per cm³. Phonon drag and polarons are left out, and whether the crystal can be so doped or so heated isn't calculated.", "The remaining notes are on the crystal's structure and ground state.", "The gap in r²SCAN+rVV10 is typically 20 to 30% too narrow, by our tests.", "With spin–orbit coupling a gap in r²SCAN+rVV10 is usually too narrow, so it needn't be nearer the real one than the gap without."], "structure": {"cell": {"a": 4.408, "b": 8.892, "c": 6.26}, "sites": [["Mg", "2a", 0, 0.1315, 0], ["Zn", "2a", 0, 0.6169, 0.0024], ["Te", "2a", 0, 0.3843, 0.2641], ["Te", "2a", 0, 0.8656, 0.2341]], "relaxed_in": "r²SCAN+rVV10", "starting_structure": "a calculated one from the Alexandria database"}, "values": {"net_doping_per_cm3": [1e+18, 1e+19, 1e+20, 1e+21], "seebeck_coefficient_microvolt_per_K": {"300 K": [483, 292, 130, 34], "600 K": [592, 395, 209, 70], "900 K": [652, 454, 262, 103]}, "seebeck_coefficient_with_scattering_by_density_of_states_microvolt_per_K": {"300 K": [391, 207, 81, 16], "600 K": [515, 320, 146, 31], "900 K": [579, 382, 195, 50]}, "seebeck_coefficient_by_axis_microvolt_per_K": {"a": {"300 K": [463, 274, 124, 32], "600 K": [584, 387, 205, 68], "900 K": [648, 450, 259, 104]}, "b": {"300 K": [513, 318, 137, 33], "600 K": [601, 403, 211, 68], "900 K": [654, 456, 261, 101]}, "c": {"300 K": [491, 299, 132, 38], "600 K": [596, 399, 212, 73], "900 K": [655, 457, 264, 103]}}, "conductivity_over_relaxation_time_1e18_per_ohm_m_s": {"300 K": [0.043, 0.42, 3.9, 31], "600 K": [0.038, 0.38, 3.7, 30], "900 K": [0.035, 0.35, 3.4, 29]}, "conductivity_over_relaxation_time_by_axis_1e18_per_ohm_m_s": {"a": {"300 K": [0.059, 0.57, 4.8, 37], "600 K": [0.048, 0.47, 4.4, 35], "900 K": [0.042, 0.42, 4.1, 34]}, "b": {"300 K": [0.029, 0.3, 3.3, 25], "600 K": [0.031, 0.31, 3.1, 24], "900 K": [0.029, 0.29, 2.8, 23]}, "c": {"300 K": [0.04, 0.39, 3.8, 31], "600 K": [0.037, 0.37, 3.6, 31], "900 K": [0.034, 0.34, 3.4, 29]}}, "fermi_level_below_the_valence_band_top_eV": {"300 K": [-0.07, -0.01, 0.08, 0.3], "600 K": [-0.21, -0.09, 0.04, 0.29], "900 K": [-0.38, -0.2, -0.01, 0.27]}, "conductivity_mass_in_electron_masses": {"300 K": [0.66, 0.67, 0.71, 0.91], "600 K": [0.73, 0.74, 0.76, 0.94], "900 K": [0.8, 0.8, 0.82, 0.98]}, "seebeck_mass_in_electron_masses": {"300 K": [0.92, 0.96, 1.1, 1.1], "600 K": [1.1, 1.1, 1.1, 1.2], "900 K": [1.1, 1.1, 1.2, 1.2]}, "highest_power_factor_over_relaxation_time_1e10_W_per_m_K2_s": {"300 K": 6.7, "600 K": 19, "900 K": 32}, "doping_at_that_power_factor_per_cm3": {"300 K": 1e+20, "600 K": 3e+20, "900 K": 5e+20}, "seebeck_coefficient_at_that_power_factor_microvolt_per_K": {"300 K": 121, "600 K": 137, "900 K": 143}, "gap_of_these_bands_eV": 2.11}, "ground_state": {"method": "r²SCAN+rVV10", "program": "dft", "energy_above_hull_meV_per_atom": 15, "magnetic_order": "none"}, "notes_on_the_results": {"notes": ["The bands have a gap of 2.11 eV, against a gap of 2.36 eV without spin–orbit coupling.", "Within 0.3 eV of their top, the valence bands have maxima at Γ (one valley) and at Γ (one valley, 0.04 eV lower).", "The sums count the calculated bands' states within 1.2 eV of the band edges, with BoltzTraP2's limit on the Fermi function's argument (fd._FD_XMAX) set to 60. For the second set, our script finds the mean squared velocity at each energy in bins of 0.005 meV, on up to eight randomly shifted k-meshes.", "BoltzTraP2 interpolated the bands from 608 k-points that symmetry leaves distinct, and misses further points near the edges by about 1 meV. The crystal's lattice planes lie up to 8.9 Å apart, so each k-point near a band edge was put on a line of 12 across the zone, at right angles to those planes. As a check, the sums were repeated with lines of half as many, and with a Fourier series that is smoother from one line to the next, each time with other random shifts. That changes the given tables of Seebeck coefficients and conductivities by 1% or less, with a coefficient's size taken as at least 86 μV/K and at most 500."]}, "run_times": {"this_property": ["r²SCAN single point, 2 runs (8 atoms): 10 s (36 k-points) and 17 s (144 k-points) on 4 vCPUs (AMD EPYC).", "r²SCAN single point with band energies, 2 runs (8 atoms, 36 k-points): 13 s (bands at 4 k-points) and 32 s (bands at 78 k-points) on 4 vCPUs (AMD EPYC).", "r²SCAN+SOC single point with band energies, 4 runs (8 atoms, 36 k-points): from 12 s (bands at 25 k-points) to 35 s (bands at 102 k-points) on 16 vCPUs (AMD EPYC), summing to 85 s.", "r²SCAN+SOC single point with band energies, 2 runs (8 atoms, 36 k-points, bands at 196 k-points): 7.3 to 7.8 min each on 4 vCPUs (Intel Xeon).", "BoltzTraP2, band interpolation and Boltzmann transport, 3 runs (8 atoms, 18 bands): from 24 s to 34 s (both of those: 608 irreducible k-points) on 4 vCPUs (AMD EPYC), summing to 91 s.", "BoltzTraP2, band interpolation and search for valleys (8 atoms, 18 bands, 222 irreducible k-points): 7 s on 4 vCPUs (AMD EPYC).", "Together these used 95 vCPU-minutes."]}}